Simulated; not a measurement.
{"formula": "BaH2At", "space_group": "Fmmm", "property": "refractive index and optical absorption", "method": {"name": "r²SCAN+rVV10 by independent particles, moved to HSE06's gap, without excitons, local fields, phonons or spin–orbit coupling", "program": "dft", "known_error": "In our tests on 54 crystals with direct gaps over 1.2 eV, it missed the refractive index measured below the gap by 3% on average, while Abbe numbers were about a quarter too high, and absorption near the edge was often only half the measured."}, "notes": ["Local fields would lower the index and the absorption most for light polarised perpendicular to its layers. In our tests on four layered semiconductors, that index less the one within the layers was 0.2 to 0.6 too high, so a large birefringence may be half the real one, and a small one many times too small or of the wrong sign. If p, d or f levels of At form a band edge, spin–orbit coupling mixes them, which can brighten a weak or forbidden transition, though not one that parity forbids, and can shrink the spread between polarisations.", "The onsets rest on HSE06's gap, which is too narrow in such halides, and leave out excitons, which lower a real edge and so take back part of that error. In our tests on five, that gap lay from 1.5 eV under the measured edge of absorption to 0.3 above it.", "Coordinates of k are in the reciprocal axes of the conventional cell.", "The remaining notes are on the crystal's structure and ground state.", "Nearly all the compounds of At from which the hull is built are copies of like elements' compounds, so a missing competing phase is likelier than usual.", "Spin–orbit coupling, left out unless a result names it, is strong in At. In our r²SCAN tests it raised four astatides' formation energies by 0.2 eV per At atom, lowered KAtF₄'s by as much, and narrowed the astatides' gaps by up to 0.9 eV.", "The gap in r²SCAN+rVV10 is typically 20 to 30% too narrow, by our tests.", "With spin–orbit coupling a gap in r²SCAN+rVV10 is usually too narrow, so it needn't be nearer the real one than the gap without."], "caution": "Some of these results are doubtful; see the notes after them.", "structure": {"cell": {"a": 6.571, "b": 6.587, "c": 19.809}, "sites": [["Ba", "8i", 0, 0, 0.1832], ["H", "8f", 0.25, 0.25, 0.25], ["H", "8g", 0.057, 0, 0], ["At", "8i", 0, 0, 0.3945]], "relaxed_in": "r²SCAN+rVV10", "starting_structure": "a guess, made by putting other elements into another crystal's structure, with its cell estimated from like compounds, by learned potentials and a fit to DFT's volumes"}, "values": {"refractive_index_at_long_wavelengths": 2.01, "electronic_permittivity": 4.03, "refractive_index_at_589_nm": 2.08, "refractive_index_at_589_nm_by_polarisation": {"along a": 2.11, "along b": 2.08, "along c": 2.06}, "birefringence_at_long_wavelengths": 0.05, "birefringence_at_589_nm": 0.045, "abbe_number": 18, "onset_of_direct_absorption_at_1_per_μm_eV": 4.25, "onset_above_band_gap_eV": 0.57, "onset_of_direct_absorption_at_10_per_μm_eV": 4.42, "direct_absorption_at_589_nm_per_μm": 0, "efficiency_of_an_ideal_solar_cell_0.5_μm_thick_by_direct_absorption_percent": 0.0}, "ground_state": {"method": "r²SCAN+rVV10", "program": "dft", "energy_above_hull_meV_per_atom": 25, "magnetic_order": "none"}, "notes_on_the_results": {"notes": ["Every transition is moved up by 0.45 eV, which makes the least direct gap 3.76 eV, as in HSE06. The band gap in HSE06 is 3.69 eV, and without phonons nothing is absorbed between the two.", "The transition across r²SCAN+rVV10's least direct gap, at the zone-boundary point k = (0, 0, 1), is forbidden or nearly so: its Kane energy 2|p|²/m is under 0.01 eV. The first transition at that point whose mean Kane energy is 1 eV or more lies 0.59 eV higher.", "Direct absorption that is under 1 per μm, but can still matter in a thick piece, begins at the least direct gap of 3.76 eV.", "Some polarisation reaches 1 per μm at 4.22 eV, and at 4.40 eV all of them do, a spread of 0.18 eV. By axis, it is first reached at 4.40 eV along a, 4.40 eV along b and 4.22 eV along c.", "Up to 11 eV, the mean ε₂, smoothed by 0.1 eV, has peaks of 8.7 at 5.7 eV and 5.0 at 7.6 eV.", "Spin–orbit coupling, which is left out, narrows the least direct gap by 0.50 eV, and may move the onsets by as much.", "The remaining notes are on the crystal's structure and ground state.", "The crystal's relaxation began in space group Cm with 8 atoms in the primitive cell, and ended within 0.03 Å of the higher symmetry of space group Fmmm."]}, "run_times": {"this_property": ["HSE06 single point with band energies (8 atoms, 30 k-points, bands at 2 k-points): 10 s on 16 vCPUs (AMD EPYC).", "r²SCAN+rVV10 single point with independent-particle optics, 2 runs (8 atoms, 75 k-points): 44 s (1 k-point for the optics, 28 empty bands) and 9.6 min (49 empty bands, k·p interpolation between the k-points) on 4 vCPUs (Intel Xeon).", "Together these used 44 vCPU-minutes."]}}